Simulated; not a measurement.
{"formula": "Ce2Co2Ge2C", "space_group": "C2/m", "property": "magnetic ground state among collinear orders", "method": {"name": "r²SCAN", "program": "dft", "known_error": "On compounds of Ce, Yb and the actinides in our tests, it told rightly whether a magnet has a net moment or is an antiferromagnet in 29 of 41, and gave moments to 30 of 43 that have no magnetic order. Its competing phases and elements may have used any of our builds. Put on one zero, their energies agreed within 0.13 meV per atom in nine of ten, but about one magnetic run in fifty ended in another state."}, "notes": ["The moments are spins alone, and a site's is that within a sphere whose radius is about 0.4 of its atom's shortest bond.", "r²SCAN leaves the 4f electron of trivalent Ce at the Fermi level, which can make an insulator a metal. A partly filled 4f shell has several states in r²SCAN, and a calculation can end in one that is up to 0.1 eV per atom above the lowest.", "Plain r²SCAN's moments in the antiferromagnetic metals that we tested were about right where the measured ones are large, but 1 to 2 μB too high where those are about 2 μB or less. Plain r²SCAN also gives moments, small or large, to many metals that have no magnetic order.", "The moment on Ce is the spin alone, without the orbital moment, which opposes the spin and is usually larger."], "caution": "Some of these results are doubtful; see the notes after them.", "values": {"magnetic_order": "antiferromagnetic", "kind_of_order_is_decided_in_this_method": true, "net_moment_μB_per_formula_unit": 0.0, "site_moments_μB": {"Ce": [0.76, -0.76], "Co": [0.78, -0.78]}, "list_of_orders": [{"order": "the ground state's order (spins opposed in half of the Co–Co pairs at 3.00 Å, all at 3.52 Å, none at 5.56 Å, half at 5.59 Å, half of the Ce–Co pairs at 3.03 Å, all at 3.32 Å and half at 3.35 Å)", "energy_meV_per_magnetic_atom": -9.5}, {"order": "spins opposed in half of the Co–Co pairs at 3.00 Å, all at 3.52 Å, all at 5.56 Å, half at 5.59 Å, half of the Ce–Co pairs at 3.03 Å, all at 3.32 Å and half at 3.35 Å", "energy_meV_per_magnetic_atom": -8.8}, {"order": "spins opposed in half of the Co–Co pairs at 3.00 Å, all at 3.52 Å, all at 5.56 Å, half at 5.59 Å, half of the Ce–Co pairs at 3.03 Å, none at 3.32 Å and half at 3.35 Å", "energy_meV_per_magnetic_atom": -7.3}, {"order": "Ce opposed to Co (spins opposed in none of the Co–Co pairs at 3.00 Å, none at 3.52 Å, none at 5.56 Å, none at 5.59 Å, all of the Ce–Co pairs at 3.03 Å, all at 3.32 Å and all at 3.35 Å) (0.4 μB on Co)", "energy_meV_per_magnetic_atom": 0}, {"order": "spins opposed in all of the Co–Co pairs at 3.00 Å, all at 3.52 Å, none at 5.56 Å, none at 5.59 Å, none of the Ce–Co pairs at 3.03 Å, all at 3.32 Å and all at 3.35 Å (0.6 μB on Co)", "energy_meV_per_magnetic_atom": 2.9}, {"order": "Ce opposed to Co (spins opposed in none of the Co–Co pairs at 3.00 Å, none at 3.52 Å, none at 5.56 Å, none at 5.59 Å, all of the Ce–Co pairs at 3.03 Å, all at 3.32 Å and all at 3.35 Å) (0.3 μB on Co)", "energy_meV_per_magnetic_atom": 6.9}]}, "structure": {"cell": {"a": 11.018, "b": 4.03, "c": 7.062, "beta": 129.44}, "sites": [["Ce", "4i", 0.4441, 0, 0.7069], ["Co", "4i", 0.187, 0, 0.0744], ["Ge", "4i", 0.1733, 0, 0.7212], ["C", "2a", 0, 0, 0]], "relaxed_in": "r²SCAN", "starting_structure": "a calculated one from the Alexandria database"}, "ground_state": {"method": "r²SCAN", "program": "dft", "energy_above_hull_meV_per_atom": 0}, "notes_on_the_results": {"notes": ["By their coarse meshes of k-points, the list's energies can be several meV off.", "Co spins are opposed in half of the Co–Co pairs at 2.99 Å and in all at 3.55 Å. Ce spins are parallel out to 3.83 Å, and opposed in half of the Ce–Ce pairs at 3.87 Å and in all at 4.03 Å. The spins form alternating (110) layers, 1.1 to 1.4 Å apart.", "This is the lowest state found from 26 collinear starts. The list's distances and energies, per Ce or Co atom, are from rougher runs with fewer k-points, on the structure relaxed from parallel spins. With the two compared states relaxed and with the full k-points, this state lies 10.9 meV per Ce or Co atom below the state that parallel spins led to. Some spins of a parallel start turned over by themselves, so there is no relaxed parallel state to compare with. The list leaves out further states, from −5.9 up."]}}